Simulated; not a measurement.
{"formula": "BaPt4As6", "space_group": "C2/c", "property": "dielectric response", "method": {"name": "r²SCAN perturbation theory, at 0 K", "program": "dft"}, "notes": ["In our tests on crystals that have gaps under 1.5 eV and no Pb or Bi, the electronic permittivity was up to 40% off.", "The indices and the reflectance, at normal incidence, hold well below the gap and above the vibrations, and the polarisability is by Clausius and Mossotti's relation. A single permittivity is a mean over directions, and the single index and the reflectance follow from the mean electronic permittivity. The principal indices are listed lowest first, and the birefringence is their spread.", "Tensors have x along a and y in the plane of a and b, and a Born tensor is that of the atom at its site's listed position, with a row for each direction of the field. An element's sites are numbered in the structure's order.", "The listed frequencies are harmonic, at Γ and transverse, with each degenerate set given once. Stability away from Γ wasn't calculated.", "The values leave out spin–orbit coupling."], "caution": "Some of these results are doubtful; see the notes after them.", "values": {"static_permittivity": 24.8, "electronic_permittivity": 19.9, "ionic_permittivity": 4.85, "refractive_index": 4.46, "principal_refractive_indices": [4.411, 4.447, 4.531], "birefringence": 0.12, "reflectance_below_the_gap": 0.402, "electronic_polarisability_Å3_per_formula_unit": 45.6, "static_permittivity_tensor": [[23.8, 0, 0.2], [0, 25.1, 0], [0.2, 0, 25.4]], "electronic_permittivity_tensor": [[19.5, 0, -0.1], [0, 20.5, 0], [-0.1, 0, 19.8]], "born_charges_e": [{"site": "Ba", "mean": 2.99, "tensor": [[3.12, 0, 0.07], [0, 2.98, 0], [-0.21, 0, 2.88]]}, {"site": "Pt1", "mean": -2.9, "tensor": [[-2.16, 0.06, 0.82], [0.33, -2.72, -0.84], [0.96, -0.94, -3.81]]}, {"site": "Pt2", "mean": -3.43, "tensor": [[-2.57, 0.02, 0.08], [0.19, -3.99, 0.47], [0.38, 1.26, -3.72]]}, {"site": "Pt3", "mean": -2.84, "tensor": [[-3.64, -0.75, -0.55], [-0.89, -2.66, -0.49], [-0.58, -0.45, -2.21]]}, {"site": "As1", "mean": 1.46, "tensor": [[1.4, 0.28, -0.79], [0.32, 0.94, -0.1], [-0.54, 0.28, 2.04]]}, {"site": "As2", "mean": 1.51, "tensor": [[2.18, -0.26, 0.6], [-0.37, 1.21, -0.13], [0.52, -0.14, 1.16]]}, {"site": "As3", "mean": 1.53, "tensor": [[0.87, -0.27, 0.25], [-0.35, 2.38, -0.36], [0.04, -0.24, 1.35]]}], "infrared_active_frequencies_cm-1": [46, 51, 56, 63, 86, 88, 91, 96, 101, 117, 122, 125, 129, 132, 133, 137, 138, 142, 164, 168, 172, 178, 178, 204, 211, 211, 215, 230, 230, 235, 238, 241, 243, 245, 246, 267], "permittivity_that_each_adds": [0.41, 0.01, 0.22, 0.1, 0.26, 0.01, 0.09, 0.02, 0.06, 0.47, 0.0, 0.17, 0.19, 0.06, 0.14, 0.08, 0.03, 0.55, 0.05, 0.42, 0.43, 0.01, 0.26, 0.08, 0.0, 0.09, 0.11, 0.07, 0.02, 0.17, 0.05, 0.09, 0.02, 0.12, 0.0, 0.0], "other_optical_frequencies_cm-1": [49, 63, 79, 81, 103, 109, 112, 126, 141, 162, 199, 200, 207, 207, 211, 219, 226, 228, 234, 239, 253, 258, 262, 267, 270, 277, 277], "highest_polar_longitudinal_frequency_cm-1": 267}, "structure": {"cell": {"a": 8.756, "b": 8.383, "c": 12.067, "beta": 90.7}, "sites": [["Ba", "4e", 0, 0.1029, 0.25], ["Pt", "4a", 0, 0, 0], ["Pt", "4b", 0, 0.5, 0], ["Pt", "8f", 0.2144, 0.2071, 0.7503], ["As", "8f", 0.1143, 0.4787, 0.6916], ["As", "8f", 0.1319, 0.2461, 0.9458], ["As", "8f", 0.2496, 0.3722, 0.4447]], "relaxed_in": "r²SCAN", "starting_structure": "a calculated one from the Materials Project"}, "ground_state": {"method": "r²SCAN", "program": "dft", "energy_above_hull_meV_per_atom": 0, "magnetic_order": "none"}, "notes_on_the_results": {"notes": ["The k-mesh may be coarse for the vibrations. It wasn't refined further, since a small error in their forces would change the static permittivity by under 4%.", "The least direct gap is only 0.45 eV in r²SCAN, whose gaps are usually too narrow, so the electronic permittivity and the figures that grow with it may be too large. In our tests r²SCAN's ε∞ was 7% above measurement in GaAs, but 29% in Cu₂O, whose band edge has d states.", "Of the 4.85 that the ions add to the mean permittivity, 0.55 comes from the vibration at 142 cm⁻¹ (kinetic energy 55% Pt and 44% Ba), 0.47 from that at 117 cm⁻¹ (72% Pt and 21% Ba) and 0.43 from that at 172 cm⁻¹ (76% As and 24% Pt). The lowest vibration that adds 0.1 or more is at 46 cm⁻¹ (50% Pt, 27% As and 23% Ba), and adds 0.41. The polar vibrations' mean frequency, weighted by what each adds and taken over inverse squares, is 98 cm⁻¹.", "The lowest optical vibration's kinetic energy is 50% Pt, 27% As and 23% Ba, and the highest one's 100% As.", "The structure's symmetry forbids piezoelectricity.", "The remaining notes are on the crystal's structure and ground state.", "In r²SCAN, a gap as narrow as this crystal's is often half the real one, or less."], "on_the_method": {"known_error": "In our tests against measurements, in r²SCAN, electronic permittivities over 5, in transition metals' compounds, were typically 16% too high (12 crystals), and static ones from 20 to 40 were 16% off (20, mostly measured at room temperature)."}}, "run_times": {"this_property": ["r²SCAN DFPT Γ-point phonons, permittivity and Born charges with their ground state (22 atoms, 96 k-points, further k-points of its own for the field's response): 8.5 min on 16 vCPUs (Intel Xeon)."]}}